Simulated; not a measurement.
{"formula": "TaNi2Rh", "space_group": "P4/mmm", "property": "relaxed structure and formation energy", "method": {"name": "r²SCAN", "program": "dft", "known_error": "On alloys and other crystals with few anions or none in our tests, it missed measured formation enthalpies by 0.05 eV per atom and volumes by 1.5% on average. Its competing phases and elements may have used any of our builds. Put on one zero, their energies agreed within 0.13 meV per atom in nine of ten, but about one magnetic run in fifty ended in another state."}, "notes": ["A learned potential took the relaxation's first steps, and DFT finished it. No distortion of lower symmetry was looked for, except any that an order of spins or orbitals brings, so the crystal may be unstable against one.", "The values with spin–orbit coupling rest on a further run, with no atom moved. All the others leave it out.", "The hull is built from a list of measured and predicted phases of these elements, in the same method. Most of those were relaxed by a learned potential and then loosely by DFT, which in a few left the potential's cell as it was.", "In our tests the cohesive energies of 22 transition metals missed by 0.4 eV per atom on average, and a compound carries its elements' errors in proportion.", "The states at the Fermi level are averaged over about 0.1 eV.", "The formation energy is relative to bcc Ta, ferromagnetic fcc Ni and fcc Rh."], "structure": {"cell": {"a": 3.694, "c": 3.772}, "sites": [["Ta", "1a", 0, 0, 0], ["Ni", "2e", 0, 0.5, 0.5], ["Rh", "1c", 0.5, 0.5, 0]], "relaxed_in": "r²SCAN", "before_relaxation": {"source": "a calculated one from the Alexandria database", "space_group": "P4/mmm", "cell": {"a": 3.731, "c": 3.815}, "sites": [["Ta", "1a", 0, 0, 0], ["Ni", "2e", 0, 0.5, 0.5], ["Rh", "1c", 0.5, 0.5, 0]]}}, "values": {"formation_energy_eV_per_atom": -0.446, "energy_above_hull_meV_per_atom": 2, "cohesive_energy_eV_per_atom": 6.12, "band_gap_eV": 0.0, "states_at_fermi_level_per_eV_per_atom": 0.15, "unenhanced_sommerfeld_coefficient_mJ_per_K2_per_mol_of_atoms": 0.36, "density_g_per_cm3": 12.94, "volume_Å3_per_atom": 12.87, "magnetic_order": "none", "formation_energy_with_spin_orbit_eV_per_atom": -0.45, "band_gap_with_spin_orbit_eV": 0.0, "states_at_fermi_level_with_spin_orbit_per_eV_per_atom": 0.16, "dimensions_of_bonding": 3, "is_polar": false, "nearest_neighbours_Å": {"Ni–Ni": 2.61, "Ta–Rh": 2.61}, "neighbours": {"Ta": "4 Rh at 2.61 Å and 8 Ni at 2.64 Å [cuboctahedron]", "Ni": "4 Ni at 2.61 Å, 4 Ta at 2.64 Å and 4 Rh at 2.64 Å [cuboctahedron]", "Rh": "4 Ta at 2.61 Å and 8 Ni at 2.64 Å [cuboctahedron]"}, "shortest_distances_of_other_pairs_Å": {"Ta–Ta": 3.69, "Rh–Rh": 3.69}, "lowest_mixture_of_other_formulas": [{"formula": "TaNi3", "space_group": "I4/mmm", "share_of_atoms": 0.5, "formation_energy_eV_per_atom": -0.341, "structure_is_from": "the Materials Project"}, {"formula": "TaNiRh2", "space_group": "P4/mmm", "share_of_atoms": 0.5, "formation_energy_eV_per_atom": -0.555, "structure_is_from": "Alexandria"}], "energy_above_that_mixture_meV_per_atom": 2}, "notes_on_the_results": {"notes": ["Another structure of this formula, one built by analogy with a form of TaCoNi₂, in space group Amm2, lies 6 meV per atom above the crystal.", "No lower state came from starting with parallel spins.", "Its electrons could fill whole bands, but these overlap the next by at least 1.98 eV."]}, "run_times": {"relaxation_and_ground_state": ["The learned potential PET-OMat, first guess at the structure, which DFT may not use (4 atoms): 8 s on 4 vCPUs (AMD EPYC).", "r²SCAN single point, 4 runs (4 atoms): from 5 s (588 k-points, light settings) to 7 s (588 k-points, spin-polarised, light settings) on 4 vCPUs (AMD EPYC), summing to 25 s.", "r²SCAN relaxation (4 atoms, 686 k-points, 6 steps): 11 s on 4 vCPUs (AMD EPYC).", "r²SCAN relaxation (4 atoms, 3,888 k-points, 5 steps): 10 s on 16 vCPUs (AMD EPYC).", "r²SCAN single point with band energies (4 atoms, 864 k-points, bands at 356 k-points): 13 s on 4 vCPUs (AMD EPYC).", "r²SCAN single point with density of states (4 atoms, 2,662 k-points): 11 s on 4 vCPUs (AMD EPYC).", "r²SCAN+SOC single point with density of states (4 atoms, 2,662 k-points): 12 s on 16 vCPUs (AMD EPYC).", "Together these used 10 vCPU-minutes."]}}